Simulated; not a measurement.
{"formula": "Rb3Na4Au4", "space_group": "Immm", "property": "relaxed structure and formation energy", "method": {"name": "r²SCAN", "program": "our DFT code", "known_error": "On alloys and other crystals with few anions or none in our tests, it missed measured formation enthalpies by 0.05 eV per atom and volumes by 1.5% on average. Its competing phases and elements may have used any of our builds. Put on one zero, their energies agreed within 0.13 meV per atom in nine of ten, but about one magnetic run in fifty ended in another state."}, "notes": ["A learned potential took the relaxation's first steps, and DFT finished it. No distortion of lower symmetry was looked for, except any that an order of spins or orbitals brings, so the crystal may be unstable against one.", "The values with spin–orbit coupling rest on a further run, with no atom moved. All the others leave it out. In our tests on six compounds, our DFT code and VASP differed by 0.01 eV per atom on average in the coupling's effect on the formation energy.", "The hull is built from a list of measured and predicted phases of these elements, in the same method. Most of those were relaxed by a learned potential and then loosely by DFT, which in a few left the potential's cell as it was.", "In our tests the cohesive energies of 22 transition metals missed by 0.4 eV per atom on average, and a compound carries its elements' errors in proportion.", "The states at the Fermi level are averaged over about 0.1 eV.", "A label such as Rb1 counts that element's sites, in the structure's order.", "The formation energy is relative to bcc Rb, bcc Na and fcc Au.", "Our list of phases has no other structure of this formula, so none was compared."], "structure": {"cell": {"a": 4.976, "b": 8.398, "c": 16.522}, "sites": [["Rb", "2a", 0, 0, 0], ["Rb", "4j", 0.5, 0, 0.3813], ["Na", "8l", 0, 0.3007, 0.3254], ["Au", "4h", 0, 0.1732, 0.5], ["Au", "4i", 0, 0, 0.2169]], "relaxed_in": "r²SCAN", "before_relaxation": {"source": "a calculated one from the Alexandria database", "space_group": "Immm", "cell": {"a": 5.062, "b": 8.442, "c": 16.753}, "sites": [["Rb", "2a", 0, 0, 0], ["Rb", "4j", 0.5, 0, 0.381], ["Na", "8l", 0, 0.3015, 0.3255], ["Au", "4h", 0, 0.1754, 0.5], ["Au", "4i", 0, 0, 0.2159]]}}, "values": {"formation_energy_eV_per_atom": -0.252, "energy_above_hull_meV_per_atom": 28, "cohesive_energy_eV_per_atom": 2.09, "band_gap_eV": 0.0, "states_at_fermi_level_per_eV_per_atom": 0.35, "unenhanced_sommerfeld_coefficient_mJ_per_K2_per_mol_of_atoms": 0.82, "density_g_per_cm3": 5.47, "volume_Å3_per_atom": 31.38, "magnetic_order": "none", "formation_energy_with_spin_orbit_eV_per_atom": -0.226, "band_gap_with_spin_orbit_eV": 0.0, "states_at_fermi_level_with_spin_orbit_per_eV_per_atom": 0.35, "dimensions_of_bonding": 3, "is_polar": false, "nearest_neighbours_Å": {"Au–Au": 2.91, "Na–Au": 3.08, "Rb–Au": 3.49}, "neighbours": {"Rb1": "6 Au (2 at 3.58 and 4 at 3.70 Å) and 8 Na at 4.16 Å", "Rb2": "6 Au (4 at 3.49 and 2 at 3.68 Å), 6 Na (4 at 3.66 and 2 at 3.80 Å) and 1 Rb at 3.92 Å", "Na": "4 Au (3 at 3.08 and 1 at 3.10 Å), 3 Na (1 at 3.35 and 2 at 3.62 Å) and 5 Rb (2 at 3.66, 1 at 3.80 and 2 at 4.16 Å)", "Au1": "1 Au at 2.91 Å, 2 Na at 3.08 Å and 6 Rb (4 at 3.49 and 2 at 3.70 Å)", "Au2": "6 Na (4 at 3.08 and 2 at 3.10 Å) and 3 Rb (1 at 3.58 and 2 at 3.68 Å)"}, "lowest_mixture_of_other_formulas": [{"formula": "Na3Au2", "space_group": "C2/c", "share_of_atoms": 0.606, "formation_energy_eV_per_atom": -0.326, "structure_is_by_analogy": true}, {"formula": "Rb5Au3", "space_group": "P4/ncc", "share_of_atoms": 0.323, "formation_energy_eV_per_atom": -0.255, "structure_is_from": "Alexandria"}, {"formula": "Rb", "share_of_atoms": 0.071}], "energy_above_that_mixture_meV_per_atom": 28}, "notes_on_the_results": {"notes": ["The relaxed crystal is itself among the listed phases, one from Alexandria.", "No lower state came from starting with parallel spins."]}, "run_times": {"relaxation_and_ground_state": ["The learned potential PET-MAD, first guess at the structure, which DFT may not use (11 atoms): 7 s on 4 vCPUs (AMD EPYC).", "Our DFT code, r²SCAN single point, 5 runs (11 atoms): from 12 s (24 k-points, spin-polarised) to 30 s (240 k-points) on 4 vCPUs (Intel Xeon), summing to 1.9 min.", "Our DFT code, r²SCAN relaxation (11 atoms, 135 k-points, 6 steps): 12 s on 16 vCPUs (Intel Xeon).", "Our DFT code, r²SCAN single point with band energies (11 atoms, 135 k-points, bands at 136 k-points): 31 s on 16 vCPUs (Intel Xeon).", "Our DFT code, r²SCAN single point with density of states (11 atoms, 72 k-points, 576-point k-mesh for the density of states): 11 s on 16 vCPUs (Intel Xeon).", "Our DFT code, r²SCAN+SOC single point with density of states (11 atoms, 72 k-points, 576-point k-mesh for the density of states): 42 s on 16 vCPUs (Intel Xeon).", "Together these used 34 vCPU-minutes."]}}